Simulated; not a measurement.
{"material": "amorphous SiO₂/largely crystalline HfO₂ with an oxide layer of 50% Dy and 50% Po", "family": "dipole layers between amorphous silica and largely crystalline hafnia", "design": {"dopant": "Dy", "codopant": "Po", "share": 50}, "added_cations_1e14_per_cm2": {"Dy": 3.63, "Po": 3.63}, "method": "Learned potentials made this structure. NEP89 quenched the two films, and PET-MAD relaxed them, and then, with every mass set to 25 u, melted the middle of the stack at 5000 K, held it at 3200 K for 4.5 ps, cooled it to 1400 K in 9 ps and then to 100 K, and relaxed it. r²SCAN in our DFT code at 500 eV (PAW, Γ point, dipole correction) then relaxed it for up to 12 steps, towards 0.12 eV/Å. Atoms tagged 0 stayed where the potentials put them, and those tagged 2 moved as one body. The undoped stacks' and crystalline oxides' values were calculated beforehand in our DFT code, with the same PAW files. A threshold shift is the vacuum step of a blank, which is the same stack with a layer of HfO₂, less this stack's. The learned potential is poor for open 4f shells, so it melted Y in place of Dy, and only the DFT relaxation tells the two apart. There Dy is trivalent, with its 4f electrons held in the core, so their levels are left out of the gap.", "check_against_measurements": "This method missed its check: for six elements, differences between mean shifts were 0.32 V off, where 0.25 was allowed and predicting no change gives 0.44. That supports a large change's direction, and not its size. The other quantities are unchecked. Measured with Dy alone, in other stacks: about −0.25 V from a 1 nm cap, of which an unknown share reached the interface (Van Elshocht et al., Journal of Vacuum Science and Technology B 27, 209, 2009). No measured shift was compared for Po.", "limits": "There is no silicon channel, gate metal or fixed charge, and the layer was put at the interface by hand. The potentials have no explicit long-range electrostatics. PET-MAD's energies favour large dipoles more than r²SCAN's do, so it probably exaggerates differences between layers. The slab's free faces can set its gap. The melt's height is fixed by an assumed volume for each oxide, which the added thickness mostly repeats.", "note": "This is one small glass. Its step scatters from glass to glass by 0.6 to 1.2 V, depending on the layer, so only the mean of many is a prediction. A state's shares are as our DFT code divides it among the atoms, and another division would give other shares.", "caution": "Some of these results are doubtful; see the notes after them.", "zero_of_the_shifts": "The blank only adds HfO₂ to HfO₂, which should shift nothing, yet its vacuum step lies 0.26 ± 0.05 V from that of the stack with no layer, for an unknown cause. So the zero of these shifts is unsure by about that much, and those from the blank were mostly more negative than the measured ones.", "threshold_shift_of_all_cells_V": {"mean": -0.681, "standard_error": 0.073, "cells": 126, "mean_from_the_stack_with_no_layer": -0.402}, "r2SCAN": {"vacuum_step_hafnia_less_silica_eV": -0.572, "slab_gap_eV": 2.71, "highest_filled_state_shares": {"O": 0.94, "Si": 0.02, "Hf": 0.01, "Dy": 0.02, "Po": 0.02}, "lowest_empty_state_shares": {"O": 0.46, "Si": 0.04, "Hf": 0.0, "Dy": 0.0, "Po": 0.5}, "threshold_shift_V": -0.378, "largest_force_left_eV_per_angstrom": 0.194, "dopants": {"Dy": {"effective_coordination_number": 5.47, "oxygen_bond_angstrom": 2.276, "share_of_its_oxygens_on_Si": 0.55, "share_of_its_oxygens_on_Hf": 0.5}, "Po": {"effective_coordination_number": 3.56, "oxygen_bond_angstrom": 2.083, "share_of_its_oxygens_on_Si": 0.53, "share_of_its_oxygens_on_Hf": 0.4}}, "Si_O_Si_bridges": 40, "oxygens_on_one_Si": 16, "O_O_bonds": 0}, "structure_from_the_learned_potentials": {"cell_angstrom": [10.5, 10.5, 29.0], "elements": "O O O O Si O O Si O O O Si O O Si O O Si O O O O O O O O O O Si O Si O Si O O Si O Si O O O O Si O Si O O Si O O Si Si Si O O Si O O O O O Si Si O Si Si O Si Si Si O O O O O O O O O O Hf Hf Hf Hf Hf O Hf O O Hf Hf O O O O O O O O Hf O O O Hf Hf O Hf O O Hf Hf O Hf O O Hf O O O O O O Hf O O Hf Hf Hf O O Hf Hf Hf O Hf O O O O O O O O O O O O Dy O O Dy O Po Po O O O Dy O O Dy O Po Po O O", "tags": "0100001010110000100011001011011001110111011010101010100011111110001101102121212122212111221212222211221212211112222121111221121121112222111112211111111111111111111111", "positions_angstrom": [[1.927, 1.31, 7.506], [9.275, 3.325, 12.972], [3.949, 4.829, 5.735], [0.362, 1.265, 5.386], [1.901, 1.433, 5.874], [4.692, 8.739, 5.251], [4.991, 7.738, 9.207], [2.369, 4.428, 5.865], [2.243, 6.965, 10.523], [0.579, 6.617, 7.309], [2.0, 7.338, 13.11], [6.145, 6.67, 13.179], [9.398, 4.539, 7.086], [5.057, 4.369, 7.936], [8.849, 8.543, 5.931], [2.846, 0.21, 5.359], [1.458, 5.481, 14.641], [0.757, 1.27, 8.623], [10.086, 7.746, 5.21], [2.122, 8.178, 5.73], [7.633, 5.443, 17.947], [0.838, 5.274, 11.944], [7.41, 8.107, 5.298], [7.438, 3.297, 8.312], [5.038, 3.319, 10.274], [5.612, 6.641, 6.545], [5.046, 10.19, 9.771], [1.359, 9.245, 11.66], [5.364, 5.053, 6.505], [3.913, 8.793, 11.888], [3.74, 3.686, 11.257], [6.166, 9.104, 7.369], [8.04, 3.655, 6.834], [2.638, 4.326, 10.217], [0.304, 5.262, 9.437], [8.61, 8.698, 9.028], [9.86, 1.13, 7.818], [0.81, 6.156, 13.325], [2.992, 2.38, 11.986], [0.121, 2.344, 9.711], [2.357, 2.89, 5.312], [8.098, 10.226, 9.11], [6.174, 6.997, 10.032], [6.804, 4.389, 6.024], [1.55, 5.467, 10.489], [1.598, 4.3, 7.321], [9.97, 8.516, 9.918], [5.981, 8.136, 6.062], [7.599, 3.43, 10.836], [1.528, 5.65, 5.11], [3.69, 1.44, 13.13], [9.491, 1.085, 6.231], [6.08, 3.999, 9.197], [8.904, 10.156, 5.779], [3.611, 9.394, 7.557], [0.962, 7.053, 5.792], [5.854, 6.922, 11.61], [1.113, 10.452, 9.453], [7.565, 7.737, 9.76], [3.01, 0.308, 14.073], [6.55, 5.487, 9.622], [8.839, 2.751, 14.506], [5.153, 9.898, 11.412], [8.875, 8.168, 7.505], [4.966, 9.235, 8.448], [0.256, 5.11, 7.824], [7.2, 7.636, 13.928], [2.451, 8.065, 11.709], [3.306, 9.262, 5.958], [0.259, 9.736, 10.627], [4.833, 0.743, 12.237], [8.444, 2.309, 6.011], [2.687, 6.564, 23.828], [2.643, 0.184, 20.191], [2.683, 1.315, 23.83], [6.95, 5.202, 13.283], [6.185, 9.004, 23.886], [2.124, 8.572, 15.903], [4.432, 1.355, 21.876], [7.644, 7.935, 16.695], [9.685, 5.193, 22.356], [4.435, 2.608, 23.46], [0.936, 7.857, 23.458], [6.25, 4.093, 18.29], [7.934, 7.857, 23.458], [9.495, 9.703, 15.368], [0.845, 6.727, 19.688], [9.774, 0.368, 20.194], [7.934, 1.357, 21.875], [0.935, 2.607, 23.459], [1.009, 1.023, 19.237], [2.686, 9.005, 23.89], [2.242, 0.468, 17.606], [0.936, 4.078, 22.07], [0.931, 1.356, 21.874], [2.685, 3.756, 23.888], [9.684, 6.561, 23.828], [7.932, 6.607, 21.873], [4.533, 5.205, 18.454], [2.894, 9.072, 17.888], [6.183, 6.564, 23.828], [9.685, 3.753, 23.881], [2.99, 7.899, 19.548], [2.687, 10.443, 22.361], [9.368, 8.783, 17.407], [6.185, 1.315, 23.83], [6.185, 5.194, 22.357], [4.81, 6.692, 14.122], [9.712, 5.552, 20.252], [7.941, 6.47, 19.653], [4.414, 1.031, 19.751], [7.934, 9.33, 22.07], [6.185, 10.444, 22.36], [9.686, 9.001, 23.881], [6.186, 3.755, 23.885], [7.923, 0.864, 19.622], [4.433, 6.605, 21.871], [4.359, 8.082, 16.91], [6.158, 7.713, 19.195], [1.446, 2.848, 18.999], [6.264, 5.259, 20.263], [4.435, 4.078, 22.071], [4.434, 7.856, 23.458], [2.84, 3.096, 16.384], [4.674, 10.242, 18.272], [7.935, 2.608, 23.459], [6.111, 8.964, 17.385], [2.684, 4.287, 18.192], [4.435, 9.328, 22.071], [2.596, 5.409, 20.177], [1.379, 6.709, 16.392], [4.524, 6.644, 19.79], [9.686, 10.443, 22.358], [0.939, 9.33, 22.072], [2.685, 5.193, 22.358], [7.934, 4.08, 22.069], [1.027, 5.548, 18.097], [3.016, 5.603, 16.583], [6.168, 0.214, 20.317], [7.731, 10.08, 18.112], [7.31, 2.554, 18.951], [9.685, 1.311, 23.831], [0.934, 6.604, 21.874], [4.386, 2.654, 18.641], [8.44, 3.998, 15.405], [5.603, 3.585, 16.396], [10.254, 0.327, 17.605], [3.686, 4.738, 14.621], [7.845, 1.514, 14.293], [9.747, 6.41, 13.569], [8.261, 6.132, 15.399], [4.002, 4.698, 12.459], [0.614, 0.446, 15.69], [4.446, 1.907, 16.282], [9.729, 0.249, 11.41], [9.944, 7.074, 16.324], [0.974, 8.198, 18.115], [7.518, 9.896, 14.026], [10.303, 2.193, 15.088], [5.798, 9.8, 15.456], [3.973, 8.739, 14.691], [6.58, 9.53, 12.002], [8.524, 4.87, 11.931], [8.646, 1.527, 10.142], [9.294, 7.884, 19.247], [4.346, 2.508, 14.235]]}, "structure_after_r2SCAN": {"cell_angstrom": [10.5, 10.5, 29.0], "elements": "O O O O Si O O Si O O O Si O O Si O O Si O O O O O O O O O O Si O Si O Si O O Si O Si O O O O Si O Si O O Si O O Si Si Si O O Si O O O O O Si Si O Si Si O Si Si Si O O O O O O O O O O Hf Hf Hf Hf Hf O Hf O O Hf Hf O O O O O O O O Hf O O O Hf Hf O Hf O O Hf Hf O Hf O O Hf O O O O O O Hf O O Hf Hf Hf O O Hf Hf Hf O Hf O O O O O O O O O O O O Dy O O Dy O Po Po O O O Dy O O Dy O Po Po O O", "tags": "0100001010110000100011001011011001110111011010101010100011111110001101102121212122212111221212222211221212211112222121111221121121112222111112211111111111111111111111", "positions_angstrom": [[1.927, 1.31, 7.506], [9.713, 3.42, 12.968], [3.949, 4.829, 5.735], [0.362, 1.265, 5.386], [1.901, 1.433, 5.874], [4.692, 8.739, 5.251], [5.044, 7.73, 9.207], [2.369, 4.428, 5.865], [2.387, 6.976, 10.417], [0.579, 6.617, 7.309], [2.221, 7.281, 13.009], [6.475, 6.68, 13.088], [9.398, 4.539, 7.086], [5.057, 4.369, 7.936], [8.849, 8.543, 5.931], [2.846, 0.21, 5.359], [1.749, 5.407, 14.53], [0.757, 1.27, 8.623], [10.086, 7.746, 5.21], [2.122, 8.178, 5.73], [8.034, 5.572, 17.613], [1.119, 5.182, 11.848], [7.41, 8.107, 5.298], [7.438, 3.297, 8.312], [5.186, 3.216, 10.226], [5.612, 6.641, 6.545], [5.115, 10.216, 9.715], [1.478, 9.2, 11.612], [5.364, 5.053, 6.505], [4.056, 8.833, 11.818], [3.867, 3.688, 11.145], [6.166, 9.104, 7.369], [8.04, 3.655, 6.834], [2.822, 4.328, 10.04], [0.395, 5.255, 9.432], [8.654, 8.69, 9.035], [9.86, 1.13, 7.818], [1.091, 6.056, 13.224], [3.116, 2.406, 11.885], [0.163, 2.346, 9.716], [2.357, 2.89, 5.312], [8.148, 10.205, 9.149], [6.244, 6.962, 9.998], [6.804, 4.389, 6.024], [1.736, 5.458, 10.378], [1.598, 4.3, 7.321], [10.009, 8.484, 9.943], [5.981, 8.136, 6.062], [7.901, 3.284, 10.987], [1.528, 5.65, 5.11], [3.926, 1.505, 12.99], [9.491, 1.085, 6.231], [6.095, 3.983, 9.125], [8.904, 10.156, 5.779], [3.611, 9.394, 7.557], [0.962, 7.053, 5.792], [5.994, 6.954, 11.577], [1.097, 10.44, 9.44], [7.643, 7.65, 9.692], [3.322, 0.364, 13.963], [6.592, 5.422, 9.642], [9.216, 2.782, 14.456], [5.306, 9.924, 11.339], [8.875, 8.168, 7.505], [4.966, 9.235, 8.448], [0.256, 5.11, 7.824], [7.572, 7.643, 13.75], [2.612, 8.058, 11.629], [3.306, 9.262, 5.958], [0.318, 9.693, 10.644], [5.025, 0.829, 12.044], [8.444, 2.309, 6.011], [3.139, 6.614, 23.509], [3.104, 0.229, 19.84], [3.135, 1.365, 23.512], [7.256, 5.206, 13.149], [6.637, 9.054, 23.568], [2.553, 8.653, 15.683], [4.884, 1.404, 21.558], [8.05, 8.063, 16.421], [10.138, 5.243, 22.038], [4.888, 2.657, 23.142], [1.388, 7.906, 23.139], [6.676, 4.177, 17.937], [8.386, 7.907, 23.139], [9.934, 9.74, 15.128], [1.221, 6.824, 19.412], [10.212, 0.434, 19.897], [8.386, 1.407, 21.557], [1.388, 2.656, 23.14], [1.444, 1.112, 18.974], [3.138, 9.055, 23.571], [2.658, 0.58, 17.277], [1.389, 4.128, 21.751], [1.383, 1.406, 21.556], [3.138, 3.806, 23.569], [10.136, 6.611, 23.51], [8.385, 6.656, 21.555], [4.978, 5.292, 18.137], [3.312, 9.176, 17.656], [6.636, 6.613, 23.51], [10.138, 3.802, 23.563], [3.425, 7.97, 19.282], [3.14, 10.493, 22.043], [9.786, 8.894, 17.144], [6.637, 1.364, 23.512], [6.637, 5.243, 22.039], [5.17, 6.7, 14.056], [10.133, 5.593, 19.939], [8.371, 6.53, 19.365], [4.867, 1.139, 19.463], [8.387, 9.38, 21.752], [6.637, 10.493, 22.042], [10.138, 9.051, 23.563], [6.638, 3.805, 23.566], [8.364, 0.978, 19.346], [4.885, 6.654, 21.553], [4.785, 8.163, 16.727], [6.608, 7.804, 18.948], [1.897, 2.926, 18.769], [6.713, 5.304, 19.934], [4.887, 4.128, 21.752], [4.887, 7.905, 23.14], [3.199, 3.19, 16.159], [5.095, 10.396, 17.947], [8.388, 2.657, 23.14], [6.541, 9.058, 17.183], [3.094, 4.398, 17.959], [4.887, 9.378, 21.753], [3.06, 5.462, 19.872], [1.767, 6.802, 16.172], [4.961, 6.716, 19.482], [10.139, 10.493, 22.04], [1.391, 9.379, 21.753], [3.138, 5.242, 22.039], [8.387, 4.129, 21.751], [1.417, 5.632, 17.849], [3.417, 5.74, 16.359], [6.611, 0.296, 19.997], [8.177, 10.165, 17.858], [7.726, 2.637, 18.62], [10.138, 1.361, 23.512], [1.386, 6.654, 21.555], [4.82, 2.758, 18.364], [8.723, 4.001, 15.347], [5.931, 3.682, 16.083], [10.688, 0.392, 17.363], [4.033, 4.77, 14.474], [8.265, 1.526, 14.145], [10.017, 6.317, 13.417], [8.604, 6.163, 15.301], [4.163, 4.759, 12.274], [1.036, 0.514, 15.456], [4.785, 1.994, 16.06], [9.82, 0.199, 11.485], [10.33, 7.143, 16.09], [1.397, 8.296, 17.857], [7.917, 9.91, 13.871], [10.679, 2.269, 15.05], [6.179, 9.882, 15.242], [4.398, 8.788, 14.518], [6.73, 9.556, 11.934], [8.863, 4.844, 11.907], [8.743, 1.495, 10.233], [9.748, 7.933, 18.984], [4.647, 2.571, 14.02]]}, "notes_on_the_results": {"known_limit": "Where our DFT code holds a lanthanide's 4f shell in the core, it uses pslibrary's PAW files with an added f projector. That projector was set by agreement with VASP, so a repeat in VASP isn't wholly independent. "}, "run_times": ["melt and quench of 2 cells with the learned potential PET-MAD, 64 runs (166 atoms): 2,064 to 7,037 s each on 4 vCPUs (AMD EPYC, Intel Xeon).", "r²SCAN relaxation in our DFT code, 128 runs (166 atoms): 518 to 2,985 s each on 16 vCPUs (AMD EPYC, Intel Xeon).", "HSE06 single point in our DFT code, 4 runs (166 atoms): 875 to 1,582 s each on 16 vCPUs (AMD EPYC, Intel Xeon)."]}